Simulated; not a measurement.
{"formula": "TiVMnFe", "space_group": "P4mm", "property": "relaxed structure and formation energy", "method": {"name": "r²SCAN", "program": "dft", "known_error": "On magnetic metals in our tests, it missed measured formation enthalpies by 0.08 eV per atom and volumes by 2% on average. Its competing phases and elements may have used any of our builds. Put on one zero, their energies agreed within 0.13 meV per atom in nine of ten, but about one magnetic run in fifty ended in another state."}, "notes": ["A learned potential took the relaxation's first steps, and DFT finished it. No distortion of lower symmetry was looked for, except any that an order of spins or orbitals brings, so the crystal may be unstable against one.", "The hull is built from a list of measured and predicted phases of these elements, in the same method. Most of those were relaxed by a learned potential and then loosely by DFT, which in a few left the potential's cell as it was.", "In our tests the cohesive energies of 22 transition metals missed by 0.4 eV per atom on average, and a compound carries its elements' errors in proportion.", "The states at the Fermi level are averaged over about 0.1 eV.", "Our list of phases has no other structure of this formula, so none was compared.", "r²SCAN puts the magnetic metals Cr, Fe and Co too low in energy beside many of their compounds, so one that has been made can seem unstable, most of all where that element is among its competing phases. In our tests, the formation energies of CoSb, Co₂P, Zr₂Co, HfCo₂, FeGe, FeSi and Cr₃Si lay about 0.1 to 0.2 eV per atom above measured ones, but those of Pt's alloys with Cr or Fe (CrPt₃, FePt, FePt₃ and Fe₃Pt) lay about as far below.", "r²SCAN can give a metal moments that are too large, or that the real one lacks, and can choose the wrong order."], "structure": {"cell": {"a": 2.967, "c": 6.056}, "sites": [["Ti", "1a", 0, 0, 0], ["V", "1a", 0, 0, 0.5046], ["Mn", "1b", 0.5, 0.5, 0.2622], ["Fe", "1b", 0.5, 0.5, 0.7414]], "relaxed_in": "r²SCAN", "before_relaxation": {"source": "a calculated one from the Alexandria database", "space_group": "P4mm", "cell": {"a": 2.907, "c": 5.841}, "sites": [["Ti", "1a", 0, 0, 0], ["V", "1a", 0, 0, 0.4947], ["Mn", "1b", 0.5, 0.5, 0.2604], ["Fe", "1b", 0.5, 0.5, 0.7416]]}}, "values": {"formation_energy_eV_per_atom": -0.165, "energy_above_hull_meV_per_atom": 61, "cohesive_energy_eV_per_atom": 4.48, "band_gap_eV": 0.0, "states_at_fermi_level_per_eV_per_atom": 0.56, "unenhanced_sommerfeld_coefficient_mJ_per_K2_per_mol_of_atoms": 1.33, "density_g_per_cm3": 6.53, "volume_Å3_per_atom": 13.33, "magnetic_order": "ferrimagnetic", "kind_of_order_is_decided_in_this_method": true, "net_moment_μB_per_formula_unit": 1.07, "dimensions_of_bonding": 3, "is_polar": true, "nearest_neighbours_Å": {"V–Fe": 2.54, "V–Mn": 2.56, "Ti–Fe": 2.62}, "neighbours": {"Ti": "4 Fe at 2.62 Å, 4 Mn at 2.63 Å, 4 Ti at 2.97 Å and 2 V at 3.00 and 3.06 Å", "V": "4 Fe at 2.54 Å, 4 Mn at 2.56 Å, 4 V at 2.97 Å and 2 Ti at 3.00 and 3.06 Å", "Mn": "4 V at 2.56 Å, 4 Ti at 2.63 Å, 1 Fe at 2.90 Å and 4 Mn at 2.97 Å", "Fe": "4 V at 2.54 Å, 4 Ti at 2.62 Å, 1 Mn at 2.90 Å and 4 Fe at 2.97 Å"}, "lowest_mixture_of_other_formulas": [{"formula": "TiFe", "space_group": "Pm-3m", "share_of_atoms": 0.5, "formation_energy_eV_per_atom": -0.228, "structure_is_from": "the Materials Project"}, {"formula": "VMn", "space_group": "Pm-3m", "share_of_atoms": 0.5, "formation_energy_eV_per_atom": -0.224, "structure_is_from": "the Materials Project"}], "energy_above_that_mixture_meV_per_atom": 61}, "notes_on_the_results": {"notes": ["The formation energy is relative to ω-Ti (lower in r²SCAN than its usual form), bcc V, antiferromagnetic δ-Mn (lower in r²SCAN than its usual form) and ferromagnetic bcc Fe."]}, "run_times": {"relaxation_and_ground_state": ["The learned potential PET-OMat, first guess at the structure, which DFT may not use (4 atoms): 8 s on 4 vCPUs (Intel Xeon).", "r²SCAN single point, 2 runs (4 atoms, spin-polarised): 23 s (192 k-points) and 29 s (512 k-points, light settings) on 4 vCPUs (AMD EPYC).", "r²SCAN relaxation, 2 runs (4 atoms): 14 s (648 k-points, 7 steps) and 39 s (810 k-points, spin-polarised, 10 steps) on 4 vCPUs (AMD EPYC).", "r²SCAN relaxation, 4 runs: from 16 s (4 atoms, 4,096 k-points, 5 steps) to 40 s (8 atoms, 360 k-points, spin-polarised, 7 steps) on 16 vCPUs (AMD EPYC), summing to 2.0 min.", "r²SCAN single point, 38 runs (light settings): from 6 s (4 atoms, 576 k-points) to 71 s (8 atoms, 288 k-points, spin-polarised) on 4 vCPUs, summing to 16 min.", "r²SCAN relaxation, 2 runs (8 atoms, 360 k-points, spin-polarised, 10 steps): 3.2 to 4.7 min each on 16 vCPUs (AMD EPYC).", "r²SCAN single point with band energies (4 atoms, 3,872 k-points, bands at 364 k-points, spin-polarised): 20 s on 16 vCPUs (AMD EPYC).", "Together these used 3.9 vCPU-hours."]}}